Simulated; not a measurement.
{"formula": "SrSnOTe", "space_group": "Pnma", "property": "relaxed structure and formation energy", "method": {"name": "r²SCAN+rVV10", "program": "dft", "known_error": "On compounds with a large volume per atom in our tests, it missed measured formation enthalpies by 0.06 eV per atom and volumes by 1.7% on average. Its competing phases and elements may have used one too. Put on one zero, their energies agreed within 0.13 meV per atom in nine of ten, but about one magnetic run in fifty ended in another state."}, "notes": ["The values with spin–orbit coupling rest on a further run, with no atom moved. All the others leave it out.", "The hull is built from a list of measured and predicted phases of these elements, in the same method. Most of those were relaxed by a learned potential and then loosely by DFT, which in a few left the potential's cell as it was.", "Our list of phases has no other structure of this formula, so none was compared.", "The gap in r²SCAN+rVV10 is typically 20 to 30% too narrow, by our tests."], "caution": "Some of these results are doubtful; see the notes after them.", "structure": {"cell": {"a": 8.511, "b": 4.299, "c": 11.291}, "sites": [["Sr", "4c", 0.1631, 0.25, 0.0574], ["Sn", "4c", 0.0646, 0.25, 0.7301], ["O", "4c", 0.4727, 0.25, 0.6046], ["Te", "4c", 0.1603, 0.25, 0.3573]], "relaxed_in": "r²SCAN+rVV10", "before_relaxation": {"source": "a calculated one from the Open Quantum Materials Database", "space_group": "Pnma", "cell": {"a": 7.639, "b": 4.415, "c": 12.414}, "sites": [["Sr", "4c", 0.1766, 0.25, 0.0591], ["Sn", "4c", 0.1129, 0.25, 0.7661], ["O", "4c", 0.4666, 0.25, 0.5942], ["Te", "4c", 0.1353, 0.25, 0.3596]]}}, "values": {"formation_energy_eV_per_atom": -1.74, "energy_above_hull_meV_per_atom": 57, "cohesive_energy_eV_per_atom": 4.43, "band_gap_eV": 1.29, "gap_is_direct": false, "least_direct_gap_eV": 1.44, "density_g_per_cm3": 5.63, "volume_Å3_per_atom": 25.82, "magnetic_order": "none", "formation_energy_with_spin_orbit_eV_per_atom": -1.732, "band_gap_with_spin_orbit_eV": 1.24, "least_direct_gap_with_spin_orbit_eV": 1.38, "dimensions_of_bonding": 3, "is_polar": false, "nearest_neighbours_Å": {"Sn–O": 2.02, "Sr–O": 2.44, "Sn–Te": 3.04}, "neighbours": {"Sr": "3 O (1 at 2.44 and 2 at 2.50 Å) and 3 Te (1 at 3.39 and 2 at 3.46 Å)", "Sn": "1 O at 2.02 Å and 4 Te (2 at 3.04 and 2 at 3.49 Å)", "O": "1 Sn at 2.02 Å and 3 Sr (1 at 2.44 and 2 at 2.50 Å)", "Te": "4 Sn (2 at 3.04 and 2 at 3.49 Å) and 3 Sr (1 at 3.39 and 2 at 3.46 Å)"}, "shortest_distances_of_other_pairs_Å": {"Sr–Sn": 3.71, "Sr–Sr": 3.74}, "lowest_mixture_of_other_formulas": [{"formula": "SrSnO3", "space_group": "Pnma", "share_of_atoms": 0.417, "formation_energy_eV_per_atom": -2.567, "structure_is_from": "the Materials Project"}, {"formula": "SrTe", "space_group": "Fm-3m", "share_of_atoms": 0.333, "formation_energy_eV_per_atom": -2.04, "structure_is_from": "the Materials Project"}, {"formula": "SnTe", "space_group": "Fm-3m", "share_of_atoms": 0.167, "formation_energy_eV_per_atom": -0.283, "structure_is_from": "the Materials Project"}, {"formula": "Sn", "share_of_atoms": 0.083}], "energy_above_that_mixture_meV_per_atom": 57}, "notes_on_the_results": {"notes": ["DFT reaches this structure both by itself and after a learned potential has taken the relaxation's first steps. No distortion of lower symmetry was looked for, except any that an order of spins or orbitals brings, so the crystal may be unstable against one.", "The crystal's relaxation moved far from the starting structure.", "Through its 3 O and 3 Te, Sr shares a face with 1 Sn, edges with 4 Sr and 3 Sn, and corners with 4 Sr (Sr–Te–Sr 131°) and 6 Sn. Through its 1 O and 4 Te, Sn shares a face with 1 Sr, edges with 3 Sr and 4 Sn, and corners with 6 Sr and 4 Sn (Sn–Te–Sn 136°).", "The formation energy is relative to fcc Sr (ferromagnetic in r²SCAN+rVV10, unlike the real metal; the moments lower that metal by about 8 meV per Sr atom), grey Sn, O₂ molecules and trigonal Te.", "No moments survive from a start with parallel spins.", "The band gap is indirect, from Γ to a point near k = (0, 0.45, 0.01). The least direct gap lies at Γ. Here k is in the reciprocal axes of the conventional cell."]}, "run_times": {"relaxation_and_ground_state": ["The learned potential PET-MAD, first guess at the structure, which DFT may not use (16 atoms): 20 s on 4 vCPUs (AMD EPYC).", "r²SCAN+rVV10 single point, 3 runs (16 atoms): from 16 s (16 k-points) to 33 s (30 k-points, spin-polarised) on 4 vCPUs (AMD EPYC), summing to 71 s.", "r²SCAN+rVV10 single point (16 atoms, 108 k-points): 14 s on 16 vCPUs (AMD EPYC).", "r²SCAN+rVV10 relaxation (16 atoms, 30 k-points, 9 steps): 16 s on 16 vCPUs (AMD EPYC).", "r²SCAN+rVV10 relaxation, 2 runs (16 atoms, 16 k-points): 10 s (2 steps) and 25 s (9 steps) on 4 vCPUs (AMD EPYC).", "r²SCAN+rVV10 single point with band energies, 3 runs (16 atoms, 30 k-points): from 10 s (bands at 16 k-points) to 15 s (bands at 54 k-points) on 16 vCPUs (AMD EPYC), summing to 36 s.", "r²SCAN+rVV10+SOC single point with band energies (16 atoms, 16 k-points, bands at 13 k-points): 19 s on 16 vCPUs (AMD EPYC).", "Together these used 31 vCPU-minutes."]}}